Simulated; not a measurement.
{"formula": "Zr6P2N", "space_group": "C2/m", "property": "electric field gradients and quadrupole couplings", "method": {"name": "r²SCAN", "program": "dft", "known_error": "In our tests on 74 crystals, 83 quadrupole couplings of various elements lay typically 10% from the measured ones, and within 25% four times in five, though small ones can be far off."}, "notes": ["The gradients are for atoms at rest. Vzz is the tensor's principal value of largest size. A coupling is the size of eQVzz/h, for the isotope's tabulated quadrupole moment Q (Stone, IAEA, INDC(NDS)-0833, 2021). A site's number counts its element's sites in the structure's order."], "caution": "Some of these results are doubtful; see the notes after them.", "values": {"sites": {"Zr1": {"Vzz_1e21_V_per_m2": 10.6, "asymmetry": 0.12, "isotope": "91Zr", "quadrupole_coupling_size_MHz": 45.0, "highest_NQR_line_MHz": 13.4}, "Zr2": {"Vzz_1e21_V_per_m2": -1.73, "asymmetry": 0.26, "isotope": "91Zr", "quadrupole_coupling_size_MHz": 7.37, "highest_NQR_line_MHz": 2.18}, "Zr3": {"Vzz_1e21_V_per_m2": 2.44, "asymmetry": 0.36, "isotope": "91Zr", "quadrupole_coupling_size_MHz": 10.4, "highest_NQR_line_MHz": 3.04}, "P": {"Vzz_1e21_V_per_m2": -2.1, "asymmetry": 0.87}, "N": {"Vzz_1e21_V_per_m2": -1.3, "asymmetry": 0.95, "Vzz_axis": "at 12° to its shortest bond (to Zr)", "isotope": "14N", "quadrupole_coupling_size_MHz": 0.641, "highest_NQR_line_MHz": 0.634}}}, "structure": {"cell": {"a": 10.879, "b": 3.502, "c": 8.448, "beta": 91.18}, "sites": [["Zr", "4i", 0.0618, 0, 0.7497], ["Zr", "4i", 0.359, 0, 0.5563], ["Zr", "4i", 0.3655, 0, 0.9504], ["P", "4i", 0.2488, 0, 0.2509], ["N", "2a", 0, 0, 0]], "relaxed_in": "r²SCAN", "starting_structure": "a calculated one from the Alexandria database"}, "ground_state": {"method": "r²SCAN", "program": "dft", "energy_above_hull_meV_per_atom": 27, "magnetic_order": "none"}, "notes_on_the_results": {"notes": ["By Löwdin's projections, N's p orbital along the axis of Vzz holds 1.42 electrons, and the two across it 1.38 each on average. These counts move charge from anions to cations, so they compare only between sites with like neighbours, and to about 0.03 electron. In our tests an imbalance of under 0.2 electron followed the gradient poorly.", "At Zr1, Zr2, Zr3 and P, a coarser mesh of k-points may change the gradient by up to a quarter, or by 0.04 × 10²¹ V/m² where it is small.", "Where the asymmetry is near 1, Vzz's sign and axis say little."]}, "run_times": {"this_property": ["r²SCAN single point with electric field gradients, 2 runs (9 atoms): 11 s (1,176 k-points) and 25 s (2,592 k-points) on 16 vCPUs (AMD EPYC).", "r²SCAN single point (9 atoms, 576 k-points): 10 s on 16 vCPUs (AMD EPYC).", "Together these used 12 vCPU-minutes."]}}